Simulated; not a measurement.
{"formula": "CsSn2VBr8", "space_group": "P-1", "property": "magnetocrystalline anisotropy and orbital moments", "method": {"name": "r²SCAN with spin–orbit coupling, in the projected form, by second variation", "program": "dft", "known_error": "Our tests hardly cover such a crystal, and so don't give its error. r²SCAN has no unique form for spins that can tilt. On 60 random magnets with small cells, in the DFT code but with older PAW data and coarser k-meshes, the spin–orbit part in its multicollinear form, which we trust less, differed from the projected form's by a median of 21%, and had the other sign for 6. In the projected form, second variation came within 10% of self-consistent runs for 56 of the 58 of those that had both."}, "notes": ["These values belong to the calculated collinear order, which may well not be the real one, and another order would have others.", "The anisotropy is for 0 K, and includes the dipolar energy. We haven't tested the orbital moments against measurements.", "An element's sites are numbered as they come in the structure.", "The remaining notes are on the crystal's structure and ground state.", "In our tests on five chlorides and bromides, the gap in r²SCAN with a U was up to 1.5 eV too narrow.", "r²SCAN+U+rVV10 can choose the wrong magnetic order, or give one to a crystal that really has none."], "caution": "Some of these results are doubtful; see the notes after them.", "values": {"anisotropy_constant_MJ_per_m3": 0.07, "anisotropy_energy_meV_per_magnetic_atom": 0.17, "easy_axis": "[−0.30 1 −0.45]", "hard_axis": "[−0.23 0.29 1]", "direction_is_clear_of_the_known_error": null, "spin_magnetisation_T": 0.06, "orbital_moments_μB": {"spins along [−0.30 1 −0.45]": {"V": -0.029, "Br2": 0.003, "Br3": 0.004}, "spins along [1 0.40 −0.02]": {"V": -0.015, "Br2": 0.003, "Br3": 0.003}}}, "structure": {"cell": {"a": 7.165, "b": 6.906, "c": 8.45, "alpha": 72.85, "beta": 88.9, "gamma": 90.33}, "sites": [["Cs", "1a", 0, 0, 0], ["Sn", "2i", 0.4439, 0.4873, 0.2589], ["V", "1g", 0, 0.5, 0.5], ["Br", "2i", 0.0578, 0.4144, 0.2218], ["Br", "2i", 0.246, 0.778, 0.4043], ["Br", "2i", 0.248, 0.2476, 0.6277], ["Br", "2i", 0.46, 0.7741, 0.9544]], "relaxed_in": "r²SCAN+U+rVV10 (U = 1 eV on V)", "starting_structure": "a calculated one from the Alexandria database"}, "ground_state": {"method": "r²SCAN+U+rVV10", "program": "dft", "energy_above_hull_meV_per_atom": 43, "magnetic_order": "ferromagnetic", "kind_of_order_is_decided_in_this_method": false}, "notes_on_the_results": {"notes": ["These values may be far off, even in sign, since it is an insulator whose V has 2 of one spin's d orbitals, and none of the other's, over 80% full.", "Spin–orbit coupling is added to the collinear state by second variation. In r²SCAN the spin moments within atomic spheres are V 1.84 μB. This calculation leaves out the U, so its moments and gap differ from the ground state's. Without spin–orbit coupling, and on a rough k-mesh, the gap is about 0.7 eV.", "The easiest direction comes out as [−0.30 1 −0.45]. Spins along [1 0.40 −0.02] cost 0.175 meV per magnetic atom more, and along [−0.23 0.29 1], the hardest, 0.690. The barrier between the first two is K = 0.070 MJ/m³. In our tests on insulators semilocal functionals have missed by as much as this K, so which direction is easiest is in some doubt.", "In meV per magnetic atom, the energy along [1 0.40 −0.02] less that along [−0.30 1 −0.45] is made of +0.175 from spin–orbit coupling in second variation and +0.000 from the dipolar fields between the atoms (without a sample's shape). Half the change in each element's spin–orbit energy is Cs −0.004, Sn −0.011, V +0.067, Br +0.115. That splits what two elements cause together equally between them, and would add up to the first part if second order were exact.", "Orbital moments are means over a site's atoms, projected on orthogonalised (Löwdin) atomic orbitals, in second variation, and positive where parallel to the atom's spin.", "The anisotropy field 2|K|/M would be 3.02 T and the hardness 5.09, but no field, magnetic hardness or energy product is given as a value where μ₀M is under 0.2 T.", "The dipolar part is summed over the spin density of the run without spin–orbit coupling. It leaves out each atom's field on itself, taking an atom to be all the points that lie nearest to it.", "In its projected form, r²SCAN sees the spin density only along the direction that is being tested, so a tilt of the spins away from that direction has no exchange field.", "The finest k-mesh has 384 points, with a smearing of 0.05 eV. The directions are compared by their free energies at that smearing. The PAW data and the cutoff, of 429 eV, are the defaults of the DFT code.", "The remaining notes are on the crystal's structure and ground state.", "The magnetic order is undecided, since the lowest states are too close to rank with confidence.", "The gap depends on the order: in r²SCAN+U+rVV10 and on the same k-points, another state, with opposed spins and no net moment, has a gap that is 0.12 eV wider."]}, "run_times": {"this_property": ["r²SCAN single point (12 atoms, 48 k-points, spin-polarised): 2.0 min on 4 vCPUs (Intel Xeon).", "NumPy and SciPy, dipolar sum over the spin density: 22 s on 4 vCPUs (Intel Xeon).", "r²SCAN single point with force-theorem magnetic anisotropy, continued from the converged state (12 atoms, 48 k-points, 384-point k-mesh for the non-self-consistent bands, spin-polarised): 12 min on 4 vCPUs (Intel Xeon).", "Together these used 56 vCPU-minutes."]}}